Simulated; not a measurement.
{"formula": "C2H6ClNO4S2", "space_group": "P2_1/c", "property": "refractive index and optical absorption", "method": {"name": "r²SCAN+rVV10 by independent particles, moved to HSE06's gap, without excitons, local fields, phonons or spin–orbit coupling", "program": "dft", "known_error": "In our tests on three crystals of molecules or rare-gas atoms the refractive index was 6 to 9% too high, partly because their relaxed cells are denser than the measured ones."}, "notes": ["Local fields, which are strong in a molecule or a molecular ion, would lower the index most along its bonds, and can halve the birefringence, though they hardly changed a carbonate's.", "The onsets rest on HSE06's gap, which is too narrow in such crystals, and leave out excitons, which lower a real edge and so take back much of that error, or reverse it. In our two tests, that gap lay 0.3 and 0.4 eV above the measured edge of absorption.", "Coordinates of k are in the reciprocal axes of the conventional cell.", "The remaining notes are on the crystal's structure and ground state.", "In a crystal of molecules, the gap in r²SCAN+rVV10 was typically 35 to 45% narrower than by G₀W₀ in our tests."], "values": {"refractive_index_at_long_wavelengths": 1.66, "electronic_permittivity": 2.74, "refractive_index_at_589_nm": 1.67, "refractive_index_at_589_nm_by_polarisation": {"at 6° from c": 1.6, "along b": 1.66, "nearly perpendicular to the bc plane": 1.75}, "birefringence_at_long_wavelengths": 0.139, "birefringence_at_589_nm": 0.148, "abbe_number": 55, "onset_of_direct_absorption_at_1_per_μm_eV": 5.47, "onset_above_band_gap_eV": 0.05, "onset_of_direct_absorption_at_10_per_μm_eV": 6.98, "direct_absorption_at_589_nm_per_μm": 0, "efficiency_of_an_ideal_solar_cell_0.5_μm_thick_by_direct_absorption_percent": 0.0}, "structure": {"cell": {"a": 7.655, "b": 10.019, "c": 11.675, "beta": 127.56}, "sites": [["C", "4e", 0.0195, 0.124, 0.3228], ["C", "4e", 0.371, 0.0284, 0.1098], ["H", "4e", 0.0334, 0.5271, 0.2304], ["H", "4e", 0.1189, 0.6911, 0.217], ["H", "4e", 0.1227, 0.116, 0.44], ["H", "4e", 0.2222, 0.0868, 0.0381], ["H", "4e", 0.379, 0.5556, 0.5539], ["H", "4e", 0.5183, 0.0897, 0.161], ["O", "4e", 0.0471, 0.2072, 0.1219], ["O", "4e", 0.1454, 0.588, 0.6834], ["O", "4e", 0.2721, 0.1764, 0.8585], ["O", "4e", 0.45, 0.1242, 0.6613], ["N", "4e", 0.3919, 0.092, 0.3476], ["S", "4e", 0.173, 0.2037, 0.2766], ["S", "4e", 0.3628, 0.54, 0.7446], ["Cl", "4e", 0.3503, 0.6633, 0.0501]], "relaxed_in": "r²SCAN+rVV10", "starting_structure": "a measured one from the Crystallography Open Database"}, "ground_state": {"method": "r²SCAN+rVV10", "program": "dft", "energy_above_hull_meV_per_atom": 374, "magnetic_order": "none"}, "notes_on_the_results": {"notes": ["Every transition is moved up by 1.31 eV, which makes the least direct gap 5.42 eV, as in HSE06. That is also its band gap, to within 0.02 eV.", "The transition across r²SCAN+rVV10's least direct gap, at the zone-boundary point k = (0.5, 0, 0), is weak: its Kane energy 2|p|²/m is 0.04 eV, as a mean over polarisations. The first transition at that point whose mean Kane energy is 1 eV or more lies 1.74 eV higher.", "Some polarisation reaches 1 per μm at 5.45 eV, and at 6.61 eV all of them do, a spread of 1.16 eV. The first polarisation lies at 58° from a and the last at 12° from c, 57° apart. In between, the strongest absorption falls back to 0.11 per μm, at 6.28 eV.", "Up to 12 eV, the mean ε₂, smoothed by 0.1 eV, has 5 peaks, of which the lowest in energy and the most prominent are 0.35 at 5.7 eV, 2.2 at 8.8 eV, 3.3 at 11.0 eV and 3.3 at 11.6 eV.", "The remaining notes are on the crystal's structure and ground state.", "Its volume ends 5% smaller than in the measured structure from which it began. The calculation leaves out thermal and zero-point expansion."]}, "run_times": {"this_property": ["HSE06 single point with band energies (64 atoms, 8 k-points, bands at 5 k-points): 48 s on 32 vCPUs (AMD EPYC).", "r²SCAN+rVV10 single point with independent-particle optics (64 atoms, 24 k-points, 289 bands, k·p interpolation between the k-points): 64 s on 16 vCPUs (Intel Xeon).", "r²SCAN+rVV10 single point with independent-particle optics (64 atoms, 24 k-points, 1 k-point for the optics, 100 empty bands): 41 s on 16 vCPUs (Intel Xeon).", "Together these used 54 vCPU-minutes."]}}